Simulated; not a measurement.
{"formula": "LaAlH6", "space_group": "R-3m", "property": "Seebeck coefficient against doping and temperature", "of": {"carriers": "electrons"}, "method": {"name": "Boltzmann equation at a constant relaxation time, on r²SCAN's bands with spin–orbit coupling", "program": "The DFT code and BoltzTraP2 26.3.1", "known_error": "In our only tests with gaps over 1 eV in r²SCAN, on three oxides and TiCoSb, whose gaps reach 2.2 eV, it fell short of all 14 measured coefficients, typically by a third."}, "notes": ["BoltzTraP2 interpolated the bands from 441 k-points that symmetry leaves distinct, and misses further points near the edges by about 1 meV.", "Each mass is that of one parabolic band with as many electrons and the same conductivity or Seebeck coefficient.", "The values without an axis are for grains of all orientations side by side.", "While one sign of carrier conducts, the coefficient depends on how the relaxation time changes with energy, and not on its length. The second set of values has scattering in proportion to the density of states, which in doped crystals missed measurements by more, nearly always falling short, and sometimes had the wrong sign.", "Doping only moves the Fermi level in the static crystal's bands, which is crude at 10²¹ per cm³. Phonon drag and polarons are left out, and whether the crystal can be so doped or so heated isn't calculated.", "The remaining notes are on the crystal's structure and ground state.", "The gap in r²SCAN is typically 20 to 30% too narrow, by our tests."], "values": {"net_doping_per_cm3": [1e+18, 1e+19, 1e+20, 1e+21], "seebeck_coefficient_microvolt_per_K": {"300 K": [-480, -297, -162, -65], "600 K": [-646, -450, -267, -126], "900 K": [-728, -530, -337, -168]}, "seebeck_coefficient_with_scattering_by_density_of_states_microvolt_per_K": {"300 K": [-348, -161, -48, -17], "600 K": [-494, -299, -132, -40], "900 K": [-587, -390, -204, -69]}, "seebeck_coefficient_by_axis_microvolt_per_K": {"a": {"300 K": [-472, -288, -156, -64], "600 K": [-639, -443, -261, -124], "900 K": [-723, -526, -333, -166]}, "c": {"300 K": [-530, -344, -186, -69], "600 K": [-675, -477, -287, -133], "900 K": [-745, -547, -352, -175]}}, "conductivity_over_relaxation_time_1e18_per_ohm_m_s": {"300 K": [0.065, 0.64, 5.8, 47], "600 K": [0.054, 0.53, 5.2, 44], "900 K": [0.045, 0.45, 4.4, 39]}, "conductivity_over_relaxation_time_by_axis_1e18_per_ohm_m_s": {"a": {"300 K": [0.084, 0.81, 7.0, 53], "600 K": [0.064, 0.64, 6.1, 50], "900 K": [0.052, 0.52, 5.1, 44]}, "c": {"300 K": [0.029, 0.3, 3.4, 33], "600 K": [0.033, 0.33, 3.3, 31], "900 K": [0.03, 0.3, 3.0, 28]}}, "fermi_level_above_the_conduction_band_bottom_eV": {"300 K": [-0.06, 0.0, 0.08, 0.24], "600 K": [-0.22, -0.1, 0.03, 0.21], "900 K": [-0.41, -0.23, -0.05, 0.17]}, "conductivity_mass_in_electron_masses": {"300 K": [0.43, 0.44, 0.49, 0.6], "600 K": [0.52, 0.53, 0.55, 0.65], "900 K": [0.62, 0.63, 0.64, 0.73]}, "seebeck_mass_in_electron_masses": {"300 K": [0.9, 0.99, 1.5, 2.2], "600 K": [1.6, 1.7, 1.8, 2.4], "900 K": [2.1, 2.1, 2.1, 2.4]}, "highest_power_factor_over_relaxation_time_1e10_W_per_m_K2_s": {"300 K": 20, "600 K": 69, "900 K": 110}, "doping_at_that_power_factor_per_cm3": {"300 K": 1e+21, "600 K": 1e+21, "900 K": 1e+21}, "seebeck_coefficient_at_that_power_factor_microvolt_per_K": {"300 K": -65, "600 K": -126, "900 K": -168}, "with_a_coefficient_of_at_least_100_microvolt_per_K": {"highest_power_factor_over_relaxation_time_1e10_W_per_m_K2_s": {"300 K": 19}, "doping_at_that_power_factor_per_cm3": {"300 K": 4e+20}, "seebeck_coefficient_at_that_power_factor_microvolt_per_K": {"300 K": -100}}, "gap_of_these_bands_eV": 2.95}, "structure": {"cell": {"a": 6.522, "c": 6.298}, "sites": [["La", "3a", 0, 0, 0], ["Al", "3b", 0, 0, 0.5], ["H", "18h", 0.1175, 0.8825, 0.6741]], "relaxed_in": "r²SCAN", "starting_structure": "a calculated one from the Materials Project"}, "ground_state": {"method": "r²SCAN", "program": "dft", "energy_above_hull_meV_per_atom": 0, "magnetic_order": "none"}, "notes_on_the_results": {"notes": ["The bands have a gap of 2.95 eV, against a gap of 2.95 eV without spin–orbit coupling. r²SCAN puts empty f bands too low and filled ones too high, so these results would be unreliable if the narrow f bands of La lay near a band edge, which this calculation doesn't tell.", "Within 0.3 eV of their bottom, the conduction bands have minima at Γ (one valley), at the zone-boundary point k = (0.5, 0.5, 0) (3 valleys, 0.07 eV higher) and at a point near k = (0, 0.56, 0.44) (6 valleys, 0.30 eV higher). Here k is in the reciprocal axes of the conventional cell. Valleys with a barrier of under 15 meV between them count as one.", "The highest power factor is sought among the dopings of 10¹⁷ to 10²¹ per cm³ that give the coefficient the carriers' own sign, and leave the Fermi level within 0.5 eV of the gap. At 300, 600 and 900 K it is still rising at one of those limits. At 300 K its coefficient is under 100 μV/K in size, so the carriers' own conduction of heat would leave a poor thermoelectric."]}, "run_times": {"this_property": ["r²SCAN+SOC single point with band energies, 3 runs (8 atoms, 128 k-points): from 5 s (bands at 72 k-points) to 9 s (bands at 235 k-points) on 16 vCPUs (AMD EPYC), summing to 21 s.", "BoltzTraP2, band interpolation and Boltzmann transport (8 atoms, 6 bands, 441 irreducible k-points): 8 s on 4 vCPUs (AMD EPYC).", "BoltzTraP2, band interpolation and search for valleys (8 atoms, 6 bands, 441 irreducible k-points): 5 s on 4 vCPUs (AMD EPYC).", "Together these used 6.5 vCPU-minutes."]}}